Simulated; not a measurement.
{"material": "amorphous Ge₃₀Se₄₂Te₂₈", "nominal_atomic_percent": {"Ge": 30.0, "Se": 42.0, "Te": 28.0}, "how_its_cells_were_made": "A learned potential (a NEP) cooled 6 melts of about 100 atoms (starting temperature 1200 K) at 0.7 K/ps, under 0.3 GPa, and another, PET-MAD, annealed them. VASP, in r²SCAN+rVV10 without spin, then relaxed each glass's atoms and volume at 0 K. The melts were cooled under a load, which was chosen to bring six trial glasses near their measured densities. So fast a quench leaves more disorder than a real glass has, and the composition may really crystallise or unmix.", "cell": "Number 2 of 6. One cell's values scatter about the glass's.", "atoms_in_the_cell": {"Ge": 30, "Se": 42, "Te": 28}, "structure": {"method": "A learned potential's quench, last relaxed in r²SCAN+rVV10 by our DFT code.", "cubic_cell_side_angstrom": 14.899, "positions_angstrom": {"Ge": [[1.72, 0.84, 1.82], [13.75, 7.5, 10.85], [11.7, 4.5, 2.45], [0.64, 4.68, 12.68], [8.37, 1.96, 14.5], [7.73, 0.18, 5.27], [8.81, 4.87, 1.41], [9.64, 13.93, 7.53], [6.76, 9.89, 2.21], [8.9, 13.68, 13.39], [9.31, 10.64, 12.43], [3.09, 10.8, 9.99], [11.12, 8.16, 4.51], [3.82, 4.12, 11.26], [5.9, 9.7, 12.71], [8.17, 9.46, 6.77], [6.82, 11.36, 4.47], [2.51, 5.45, 5.06], [5.04, 2.58, 5.53], [4.74, 14.3, 3.51], [3.69, 8.63, 0.56], [14.28, 13.1, 2.65], [12.4, 12.03, 12.95], [11.7, 1.95, 8.11], [14.56, 3.62, 3.4], [4.87, 5.29, 7.87], [14.8, 9.73, 11.02], [0.01, 13.03, 9.96], [12.82, 5.33, 8.87], [13.34, 10.29, 3.6]], "Se": [[10.09, 14.85, 5.34], [10.71, 0.25, 12.94], [2.29, 12.89, 10.78], [12.92, 3.11, 9.8], [14.26, 10.94, 9.05], [11.98, 8.95, 2.26], [7.49, 2.9, 1.56], [4.32, 2.98, 7.77], [8.25, 12.56, 11.44], [7.4, 2.52, 5.43], [7.39, 6.44, 0.42], [5.99, 9.51, 5.91], [4.0, 0.45, 5.51], [12.54, 2.38, 3.2], [0.73, 14.76, 3.75], [8.37, 3.49, 12.65], [7.04, 0.04, 14.16], [8.47, 10.82, 8.75], [4.98, 8.32, 2.5], [10.88, 4.77, 0.24], [12.42, 12.51, 3.96], [4.08, 0.6, 1.58], [11.4, 10.11, 11.6], [2.79, 10.28, 7.66], [13.66, 5.79, 2.85], [8.0, 8.7, 12.25], [7.09, 14.35, 3.09], [2.97, 6.54, 7.14], [11.56, 6.8, 10.28], [1.31, 3.18, 1.72], [0.05, 6.43, 9.08], [13.53, 14.01, 0.57], [5.14, 5.81, 10.19], [10.1, 0.64, 9.28], [10.53, 1.14, 0.2], [4.58, 7.84, 13.37], [13.27, 13.82, 11.39], [14.45, 6.73, 13.04], [5.39, 10.71, 10.57], [9.72, 5.19, 3.58], [2.12, 8.83, 10.86], [0.4, 10.99, 2.37]], "Te": [[13.16, 0.3, 6.66], [12.21, 5.41, 6.39], [2.34, 12.33, 6.24], [7.41, 2.13, 10.73], [3.84, 11.86, 3.88], [4.61, 4.51, 3.86], [6.06, 11.41, 14.83], [1.03, 14.22, 14.67], [14.65, 10.63, 13.38], [0.54, 14.87, 8.13], [1.53, 7.27, 1.13], [1.36, 3.7, 10.27], [3.29, 11.16, 0.12], [3.07, 4.82, 13.68], [8.75, 8.43, 1.25], [1.57, 7.58, 3.86], [13.41, 9.03, 5.82], [10.16, 3.73, 7.04], [14.09, 2.64, 13.33], [4.86, 1.76, 11.61], [10.77, 11.77, 8.42], [7.05, 13.59, 7.29], [6.91, 5.82, 6.28], [9.6, 10.51, 4.9], [9.43, 11.61, 0.02], [0.83, 3.53, 5.71], [1.29, 1.38, 12.08], [8.63, 7.16, 7.91]]}}, "density": {"method": "The volume that VASP's r²SCAN+rVV10 gave after the learned potential's quench.", "known_error": "It was about 4% under the measured density in 32 chalcogenide glasses and films.", "g_per_cm3": 4.55}, "thermal_conductivity": {"method": "Calculated by the harmonic theory of Allen and Feldman, in r²SCAN+rVV10 without spin, by our plane-wave PAW DFT code. That relaxed the cell's atoms again at its volume, to 0.003 eV/Å, and found its force constants by perturbation theory, at 300 eV and Γ. They were interpolated to 4×4×4 wavevectors, with the long-ranged forces of the Born charges. A mode's diffusivity sums its couplings to the others by the heat flux, and we gave that sum's delta function a Gaussian's standard deviation of 0.35 meV, which is four spacings of the lower half of the modes. The modes have Bose–Einstein statistics, and the structure is frozen at every temperature. Anharmonicity, the long free paths of sound waves, any electrons' heat and a film's interfaces are left out.", "known_error": "It usually reads low, and it failed its check on changes. For about 35 chalcogenide glasses and films at room temperature, it gave a median of about 0.75 of the measured value, and 0.6 to 1.15 for eight in ten. Most bulk selenides read about 0.7, as did Ge₂Sb₂Te₅, the best-measured film, while one laboratory's films and two Te-rich glasses mostly read high. It followed the changes among bulk Ge–Ga–Se glasses, but among like tellurides it did worse than assuming none. Other temperatures are unchecked, and many such glasses soften or crystallise below 600 K.", "cautions": ["Some of these results are doubtful; see the notes after them."], "at_300_k_w_per_m_k": 0.126, "along_x_y_and_z_at_300_k_w_per_m_k": [0.148, 0.133, 0.0987], "by_temperature_w_per_m_k": {"100 K": 0.116, "150 K": 0.122, "200 K": 0.124, "250 K": 0.126, "300 K": 0.126, "400 K": 0.127, "500 K": 0.128, "600 K": 0.128}, "notes_on_the_results": {"cautions": ["In this cell, some interpolated modes away from Γ are imaginary, and are left out."]}}, "dielectric_response": {"method": "Perturbation theory in r²SCAN+rVV10 by our DFT code, on one shifted k-point, with the ions' part from the harmonic modes at Γ. One soft mode can dominate that part in a cell.", "known_error": "These weren't checked against measurements, and defect levels in a quenched cell's gap can inflate them. In 99 chalcogenide cells the electronic constant was a median 6% above that of a method in VASP, and the static one 9%. In this cell, the program warned that the k-points may be too few for this response.", "electronic_dielectric_constant": 8.44, "static_dielectric_constant": 13.6, "mean_born_charges_e": {"Ge": 2.33, "Se": -1.41, "Te": -0.38}}, "run_times": ["r²SCAN+rVV10 relaxation, perturbation theory with a field and Allen–Feldman sums in our DFT code (100 atoms): 2,981 s on 16 vCPUs (AMD EPYC)."]}